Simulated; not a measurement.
{"formula": "La4PN2Te2", "space_group": "C2/m", "property": "effective masses", "method": {"name": "r²SCAN+rVV10 without spin–orbit coupling or phonons, as the bare bands' conductivity masses, averaged over each edge's carriers at 300 K", "program": "The DFT code and BoltzTraP2 26.3.1"}, "notes": ["A carrier's mass is the harmonic mean over directions.", "The distance to the next band is the least at one k-point, among the states within 0.1 eV of the edge.", "Spin–orbit coupling on its heavy atoms can change the masses markedly.", "The moments are held in their order, which a real crystal may have lost at 300 K. Another order, even of nearly the same energy, can halve or double a heavy mass.", "The remaining notes are on the crystal's structure and ground state.", "Where the moments lie on non-metals, the gap in r²SCAN+rVV10 can be far narrower than a hybrid functional's.", "r²SCAN+rVV10 can choose the wrong magnetic order, or give one to a crystal that really has none."], "caution": "Some of these results are doubtful; see the notes after them.", "structure": {"cell": {"a": 16.294, "b": 4.23, "c": 7.539, "beta": 111.5}, "sites": [["La", "4i", 0.2135, 0, 0.1588], ["La", "4i", 0.4604, 0, 0.2325], ["P", "2a", 0, 0, 0], ["N", "4i", 0.3238, 0, 0.0177], ["Te", "4i", 0.1278, 0, 0.5212]], "relaxed_in": "r²SCAN+rVV10", "starting_structure": "a calculated one from the Alexandria database"}, "values": {"electron_mass_mₑ": 5.9, "electron_masses_by_direction_mₑ": {"along c": 3.2, "along b": 7.7, "normal to the bc plane": 15}, "electron_density_of_states_mass_mₑ": 9.2, "effective_density_of_conduction_states_at_300_K_per_cm3": 7e+20, "distance_to_the_next_conduction_band_of_its_spin_eV": 0.7, "hole_mass_mₑ": 2.4, "hole_masses_by_direction_mₑ": {"along b": 2.0, "at 9° from c": 2.2, "at 9° from the normal to the bc plane": 3.2}, "hole_density_of_states_mass_mₑ": 4.2, "effective_density_of_valence_states_at_300_K_per_cm3": 2.2e+20, "distance_to_the_next_valence_band_of_its_spin_eV": 0.0}, "ground_state": {"method": "r²SCAN+rVV10", "program": "dft", "energy_above_hull_meV_per_atom": 111, "magnetic_order": "antiferromagnetic"}, "notes_on_the_results": {"notes": ["The gap of these bands, 0.44 eV, is well under HSE06's, 0.77, so their edges may be other states than the real ones, or have other shapes.", "The magnetic cell is twice as large as the crystal's primitive cell. That folds the bands, so the next band can be the same one, brought from another wavevector."], "on_the_method": {"known_error": "We have no test on magnets or on bands as narrow as its electrons', whose masses depend strongly on the functional, and whose real carriers often hop as small polarons."}}, "run_times": {"this_property": ["r²SCAN+rVV10 single point with band energies, 7 runs (18 atoms, 216 k-points, spin-polarised): from 30 s (bands at 1 k-point) to 1.7 min (bands at 320 k-points) on 16 vCPUs (AMD EPYC), summing to 8.2 min.", "BoltzTraP2, band interpolation and Boltzmann transport (18 atoms, 12 bands, 705 irreducible k-points): 30 s on 4 vCPUs (AMD EPYC).", "Together these used 2.2 vCPU-hours."]}}